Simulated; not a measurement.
{"formula": "Zr2VAl", "space_group": "P4/mmm", "property": "plasma frequency and Fermi velocity", "method": {"name": "r²SCAN", "program": "The DFT code and BoltzTraP2 26.3.1", "known_error": "In our tests on 28 metals, its plasma frequencies missed the measured ones by 13% in the median and were mostly too high, most of all in the magnets Fe and FeSn, at 1.7 and 2.6 times the measured."}, "notes": ["BoltzTraP2 interpolated the bands from 252 irreducible k-points. The sums over the Fermi surface are at 300 K, without spin–orbit coupling. The plasma frequency is Drude's, unscreened. All electrons are taken to have one mean free path λ, which isn't calculated. Correlations that make electrons heavier are left out.", "These are the figures of the magnetic order that is given, and can change much with that order.", "The remaining notes are on the crystal's structure and ground state.", "r²SCAN can give a metal moments that are too large, or that the real one lacks, and can choose the wrong order."], "values": {"plasma_frequency_eV": 3.23, "rms_fermi_velocity_1e5_m_per_s": 3.59, "resistivity_times_mean_free_path_1e-16_ohm_m2": 18.7, "lowest_plasma_frequency_eV": 2.59, "highest_plasma_frequency_eV": 3.51, "resistivity_times_mean_free_path_along_best_axis_1e-16_ohm_m2": 16.0, "resistivity_times_mean_free_path_along_worst_axis_1e-16_ohm_m2": 28.0, "spin_polarisation_of_current_percent": -47}, "structure": {"cell": {"a": 3.439, "c": 6.509}, "sites": [["Zr", "2g", 0, 0, 0.2441], ["V", "1c", 0.5, 0.5, 0], ["Al", "1d", 0.5, 0.5, 0.5]], "relaxed_in": "r²SCAN", "starting_structure": "a calculated one from the Alexandria database"}, "ground_state": {"method": "r²SCAN", "program": "dft", "energy_above_hull_meV_per_atom": 51, "magnetic_order": "ferromagnetic"}, "notes_on_the_results": {"notes": ["The plasma frequency is 3.51 eV in the ab plane and 2.59 along c, with a root mean square of 3.23.", "The resistivity times λ is 16.0 × 10⁻¹⁶ Ω m² in the ab plane and 28.0 along c, with a harmonic mean of 18.7.", "The mean plasma frequency is 1.67 eV for the majority spin and 2.76 eV for the minority spin, which add in squares. In these sums the two spins have 0.09 and 0.51 states per eV and atom, with root-mean-square velocities of 4.79 and 3.33 × 10⁵ m/s. With one relaxation time, the current's spin polarisation is 47%, in favour of the minority spin."]}, "run_times": {"this_property": ["r²SCAN single point with band energies, 3 runs (4 atoms, 3,136 k-points, spin-polarised): from 16 s (bands at 252 k-points) to 21 s (bands at 105 k-points) on 16 vCPUs (Intel Xeon), summing to 57 s.", "BoltzTraP2, band interpolation and Boltzmann transport, 2 runs (4 atoms, 8 bands): 5 s (105 irreducible k-points) and 5 s (252 irreducible k-points) on 4 vCPUs (AMD EPYC).", "Together these used 16 vCPU-minutes."]}}